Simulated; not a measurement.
{"formula": "Sr3CoRuO6", "space_group": "C2/c", "property": "band gap and magnetic moments under pressure", "method": {"name": "r²SCAN+U (U = 2.3 eV on Co), from cells of slightly less and more volume with the shape and atoms relaxed, at 0 K", "program": "dft", "known_error": "In our tests of r²SCAN on nine mostly stiff crystals without moments, the gap's dE/d ln V was on average 1.0 eV from the measured one and its dE/dP 7 meV per GPa, though a soft crystal's error per GPa can be many times that, and those tests say nothing of a magnet's slopes."}, "notes": ["The remaining notes are on the crystal's structure and ground state.", "r²SCAN+U can choose the wrong magnetic order, or give one to a crystal that really has none."], "caution": "The crystal's structure or ground state is in some doubt; see the notes after the results.", "values": {"gap_slope_with_pressure_meV_per_GPa": -14.3, "gap_slope_with_log_volume_eV": 1.62, "least_direct_gap_slope_with_log_volume_eV": 1.81, "log_moment_slope_with_log_volume": 0.03, "hydrostatic_bulk_modulus_GPa": 113}, "structure": {"cell": {"a": 9.112, "b": 9.638, "c": 6.797, "beta": 92.64}, "sites": [["Sr", "4e", 0, 0.1148, 0.25], ["Sr", "8f", 0.1832, 0.4323, 0.3898], ["Co", "4e", 0, 0.7638, 0.25], ["Ru", "4c", 0.25, 0.25, 0], ["O", "8f", 0.0696, 0.3484, 0.0548], ["O", "8f", 0.1223, 0.0869, 0.9082], ["O", "8f", 0.2144, 0.3141, 0.7143]], "relaxed_in": "r²SCAN+U (U = 2.3 eV on Co)", "starting_structure": "a calculated one from the Materials Project"}, "ground_state": {"method": "r²SCAN+U", "program": "dft", "energy_above_hull_meV_per_atom": 0, "band_gap_eV": 0.7, "magnetic_order": "antiferromagnetic"}, "notes_on_the_results": {"notes": ["With 2% less and more volume (steps of 0.02 in ln V), and the shape and atoms relaxed, in the same magnetic order, the pressure changes by +2.37 and −2.15 GPa, which is a bulk modulus of 113 GPa. Each 1% of volume changes a by 0.29%, b by 0.28% and c by 0.43%, and the angles too.", "The r²SCAN+U gap changes by −34 meV when squeezed and by +31 meV when stretched, so dE/d ln V is 1.62 eV and dE/dP is −14.3 meV per GPa.", "The least direct gap changes by −40 meV when squeezed and by +33 meV when stretched, so its dE/d ln V is 1.81 eV and its dE/dP is −16.0 meV per GPa.", "The integral of the spin density's size, which is 0.46 μB per atom, changes by −0.06% when squeezed and by +0.06% when stretched, so d ln m/d ln V is 0.03.", "The remaining notes are on the crystal's structure and ground state.", "The crystal's relaxation began in space group P-1 with 22 atoms in the primitive cell, and ended within 0.03 Å of the higher symmetry of space group C2/c.", "The crystal has moments on Ru, which has no U, and in our tests on such compounds the gap in r²SCAN+U was typically a third of HSE06's.", "The ground state leaves out spin–orbit coupling, which is strong on Ru, and can change or remove the moments, and with them the order and any gap."]}, "run_times": {"this_property": ["r²SCAN+U relaxation in a fixed cell, 9 runs (44 atoms, 64 k-points, spin-polarised): from 89 s (3 steps) to 4.5 min (5 steps) on 16 vCPUs (AMD EPYC), summing to 28 min.", "r²SCAN+U single point with band energies, 3 runs (44 atoms, 64 k-points, spin-polarised): from 71 s (bands at 55 k-points) to 1.8 min (bands at 56 k-points) on 16 vCPUs (AMD EPYC), summing to 4.4 min.", "Together these used 8.7 vCPU-hours."]}}